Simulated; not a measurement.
{"formula": "Ba2SrB18", "space_group": "P4/mmm", "property": "surface energy and work function", "of": {"face": "(0 0 1)", "terminations": ["half a plane of Ba, with B at 0.88 Å, 4 B at 2.14 Å, B at 3.39 Å and Ba at 4.27 Å beneath it as cut", "half a plane of Ba, with B at 0.88 Å, 4 B at 2.14 Å, B at 3.38 Å and Sr at 4.23 Å beneath it as cut"]}, "method": {"name": "r²SCAN on a slab", "program": "dft", "known_error": "In our r²SCAN tests, work functions were 0.2 eV too low on average and up to 0.7 (37 faces of 16 crystals), and five elements' mean surface energies within 21% of measurement; compounds' are untested."}, "notes": ["The surface stress is rough: in our test on one face of a metal, it went from 0.8 to 1.9 N/m with the mesh and the thickness.", "The cut leaves half of one plane on each side, and a face that ends in a whole plane can have very different values.", "The cut breaks 66.7 Ba–B (3.13 Å) and 5.6 B–B (1.76 Å) bonds per nm², for the two new faces together.", "The slab's two sides differ, so its energy and stress are their means, and any pair of numbers is in the order of the terminations.", "The slab is bare and stoichiometric. A learned potential (PET-OMat) chose its cut and starting positions, from which r²SCAN relaxed it, with its middle held. A reconstruction may have been missed, and no other thickness was tried."], "caution": "The crystal's structure or ground state is in some doubt; see the notes after the results.", "values": {"mean_surface_energy_J_per_m2": 2.45, "work_function_eV": [2.4, 2.39], "mean_tensile_surface_stress_averaged_over_directions_N_per_m": 0.6, "outer_atoms_move_out_from_slab_middle_A": [{"Ba": -0.03}, {"Ba": -0.04}]}, "structure": {"cell": {"a": 4.242, "c": 12.727}, "sites": [["Ba", "2g", 0, 0, 0.3321], ["Sr", "1a", 0, 0, 0], ["B", "2h", 0.5, 0.5, 0.0668], ["B", "2h", 0.5, 0.5, 0.2631], ["B", "2h", 0.5, 0.5, 0.4013], ["B", "4o", 0.2052, 0.5, 0.5], ["B", "8t", 0.2047, 0.5, 0.1642]], "relaxed_in": "r²SCAN", "starting_structure": "a calculated one from the Materials Project", "slab": {"atoms": 42, "thickness_A": 12.7, "surface_cell": {"a": 6.0, "b": 6.0, "gamma": 90.0}}}, "ground_state": {"method": "r²SCAN", "program": "dft", "energy_above_hull_meV_per_atom": 2, "magnetic_order": "none"}, "notes_on_the_results": {"notes": ["Another cut of this face gives 2.23 J/m², as the mean of its two sides.", "The remaining notes are on the crystal's structure and ground state.", "The ground state's bands, in r²SCAN, touch or overlap only slightly, and that functional can close a real gap."]}, "run_times": {"this_property": ["The learned potential PET-OMat, first guess at the structure, which DFT may not use (21 atoms): 12 s on 4 vCPUs (AMD EPYC).", "The learned potential PET-OMat, screening and relaxations of candidate slabs, 4 runs: from 55 s (at most 112 atoms, 1 face) to 4.1 min (at most 112 atoms, 10 faces) on 16 vCPUs (AMD EPYC), summing to 11 min.", "r²SCAN relaxation in a fixed cell, 4 runs (cell with vacuum): from 9 s (21 atoms, 81 k-points, 5 steps) to 1.7 min (105 atoms, 21 k-points, 10 steps) on 16 vCPUs (AMD EPYC), summing to 2.8 min.", "r²SCAN single point, 8 runs: from 9 s (21 atoms, 169 k-points, cell with vacuum) to 95 s (105 atoms, 40 k-points, cell with vacuum) on 16 vCPUs (AMD EPYC), summing to 5.1 min.", "r²SCAN single point with band energies, 2 runs (cell with vacuum): 24 s (21 atoms, 169 k-points, bands at 23 k-points) and 45 s (63 atoms, 65 k-points, bands at 21 k-points) on 16 vCPUs.", "Together these used 5.3 vCPU-hours.", "These runs were for 4 cuts of its faces together."]}}